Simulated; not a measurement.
{"material": "Pd(111) on TiSi(001) (FeB structure)", "family": "metal films on ceramics with which they would react", "design": {"metal": "Pd(111)", "substrate": "TiSi(001)"}, "interface": "Pd(111) on TiSi(001) (FeB structure)", "metal_structure": "fcc", "model": "A clean film on a clean face, at 0 K. It is strained to a common cell with at least six of its atoms to a layer, and never to a smaller one or a multiple of that, even where the two lattices match, so it usually meets the face at many different sites. The work of adhesion is the work to part them, or twice the metal's surface energy if that is less. The contact angle follows from it by the Young–Dupré equation.", "method": "r²SCAN+rVV10 with PAW at 450 eV, in the DFT code. The learned potential PET-MAD searched for the face's reconstruction and the film's placing, and DFT relaxed the lowest that it found, with the ceramic's lower half held and the film's outer layers rigid. There is no dipole correction. Each material's crystal and surface energy, and an insulator's band edges, were calculated once beforehand, and aren't among this design's timed runs.", "check_against_measurements": {"summary": "This method failed its check. On 45 pairs that would react, changes in the work of adhesion were 1.3 J/m² from those of liquid drops, mostly read at second hand, where 0.45 was allowed and predicting none gives 0.94. Under half of the large changes had the right sign. The drops' works were divided by 0.78, for temperature. A real drop lies on the products of its reaction, while this film lies on the unreacted crystal. The angle was not scored, and the height and any barrier are unchecked.", "properties": {}}, "caution": "Some of these results are doubtful; see the notes after them.", "work_of_adhesion_J_per_m2": 3.78, "work_to_part_J_per_m2": 4.31, "work_to_part_before_sides_relax_J_per_m2": 5.56, "work_to_part_by_PET_MAD_J_per_m2": 3.72, "given_back_as_sides_relax_J_per_m2": {"film": 0.93, "ceramic": 0.32}, "contact_angle_degrees": 0, "metal_surface_energy_J_per_m2": 1.89, "ceramic_surface_energy_mean_of_both_faces_J_per_m2": 2.23, "first_layer_above_highest_ceramic_atom_angstrom": 1.44, "first_layer_to_nearest_ceramic_atom": {"Pd–Ti": {"least_angstrom": 2.48, "mean_angstrom": 2.68, "film_atoms": 7, "film_atoms_near_the_least": 6, "near_means_within_angstrom": 0.35}, "Pd–Si": {"least_angstrom": 2.31, "mean_angstrom": 2.59, "film_atoms": 7, "film_atoms_near_the_least": 6, "near_means_within_angstrom": 0.35}}, "in_the_top_angstrom_of_a_cell_of_the_bare_face": "2 Si and 1 Ti", "area_angstrom2": 47.1, "film_principal_strains": [0.0294, -0.0035], "angle_as_laid_between_film_shortest_in_plane_bond_and_face_shortest_repeat_degrees": 19.7, "k_mesh": [4, 4, 1], "crystals": ["TiSi is indexed in Pnma, with a = 6.490 Å, b = 3.627 Å, c = 4.982 Å, as DFT relaxed it. It started from the Materials Project's entry mp-7092, which PET-MAD relaxed first."], "structure_relaxed_by_PET_MAD": {"cell_angstrom": [[0.0, -7.255, 0.0], [6.49, -3.627, 0.0], [0.0, 0.0, 28.269]], "elements": ["Ti", "Ti", "Si", "Si", "Si", "Si", "Ti", "Ti", "Ti", "Ti", "Si", "Si", "Si", "Si", "Ti", "Ti", "Ti", "Ti", "Si", "Si", "Si", "Si", "Ti", "Ti", "Ti", "Ti", "Si", "Si", "Si", "Si", "Ti", "Ti", "Pd", "Pd", "Pd", "Pd", "Pd", "Pd", "Pd", "Pd", "Pd", "Pd", "Pd", "Pd", "Pd", "Pd", "Pd", "Pd", "Pd", "Pd", "Pd", "Pd", "Pd", "Pd", "Pd", "Pd", "Pd", "Pd", "Pd", "Pd"], "positions_angstrom": [[1.358, -6.347, 5.613], [1.358, -2.719, 5.613], [3.041, -4.533, 5.5], [3.041, -8.161, 5.5], [6.218, -4.533, 6.439], [6.218, -8.161, 6.439], [4.352, -6.347, 6.701], [4.352, -2.72, 6.701], [2.085, -4.534, 7.97], [2.085, -8.161, 7.97], [0.266, -6.348, 8.013], [0.266, -2.72, 8.013], [3.531, -6.348, 9.078], [3.531, -2.72, 9.078], [5.349, -4.534, 9.159], [5.349, -8.162, 9.159], [1.152, -6.353, 10.442], [1.157, -2.718, 10.446], [2.974, -4.536, 10.527], [2.967, -8.161, 10.544], [6.188, -4.544, 11.569], [6.196, -8.153, 11.553], [4.352, -6.353, 11.762], [4.355, -2.721, 11.75], [2.16, -4.544, 12.932], [2.111, -8.156, 12.977], [0.281, -6.347, 12.921], [0.298, -2.72, 12.966], [3.431, -6.361, 14.326], [3.418, -2.726, 14.304], [5.34, -4.526, 14.146], [5.294, -8.166, 14.083], [6.578, -11.842, 16.305], [5.067, -9.648, 16.106], [4.996, -13.967, 16.155], [3.274, -11.787, 15.92], [9.26, -11.863, 15.849], [7.608, -16.938, 15.067], [7.56, -14.048, 15.135], [6.394, -13.534, 18.344], [5.342, -10.91, 18.41], [4.446, -8.284, 18.332], [3.501, -12.963, 18.294], [9.087, -13.956, 18.108], [8.204, -11.35, 18.327], [7.224, -16.086, 17.817], [5.993, -15.066, 20.522], [5.066, -12.475, 20.522], [4.138, -9.884, 20.522], [3.211, -7.293, 20.522], [8.774, -15.584, 20.522], [7.847, -12.993, 20.522], [6.92, -10.402, 20.522], [6.611, -11.957, 22.769], [5.684, -9.366, 22.769], [4.756, -14.03, 22.769], [3.829, -11.439, 22.769], [9.392, -12.475, 22.769], [8.465, -17.139, 22.769], [7.538, -14.548, 22.769]]}, "structure_relaxed_by_DFT": {"cell_angstrom": [[0.0, -7.255, 0.0], [6.49, -3.627, 0.0], [0.0, 0.0, 28.269]], "elements": ["Ti", "Ti", "Si", "Si", "Si", "Si", "Ti", "Ti", "Ti", "Ti", "Si", "Si", "Si", "Si", "Ti", "Ti", "Ti", "Ti", "Si", "Si", "Si", "Si", "Ti", "Ti", "Ti", "Ti", "Si", "Si", "Si", "Si", "Ti", "Ti", "Pd", "Pd", "Pd", "Pd", "Pd", "Pd", "Pd", "Pd", "Pd", "Pd", "Pd", "Pd", "Pd", "Pd", "Pd", "Pd", "Pd", "Pd", "Pd", "Pd", "Pd", "Pd", "Pd", "Pd", "Pd", "Pd", "Pd", "Pd"], "positions_angstrom": [[1.358, -6.347, 5.613], [1.358, -2.719, 5.613], [3.041, -4.533, 5.5], [3.041, -8.161, 5.5], [6.218, -4.533, 6.439], [6.218, -8.161, 6.439], [4.352, -6.347, 6.701], [4.352, -2.72, 6.701], [2.085, -4.534, 7.97], [2.085, -8.161, 7.97], [0.266, -6.348, 8.013], [0.266, -2.72, 8.013], [3.531, -6.348, 9.078], [3.531, -2.72, 9.078], [5.349, -4.534, 9.159], [5.349, -8.162, 9.159], [1.139, -6.354, 10.447], [1.139, -2.725, 10.45], [2.97, -4.538, 10.523], [2.961, -8.165, 10.544], [6.171, -4.543, 11.573], [6.169, -8.166, 11.556], [4.321, -6.352, 11.772], [4.325, -2.728, 11.766], [2.138, -4.546, 12.91], [2.092, -8.17, 12.961], [0.258, -6.353, 12.934], [0.264, -2.731, 12.947], [3.401, -6.357, 14.328], [3.412, -2.745, 14.306], [5.344, -4.548, 14.156], [5.268, -8.165, 14.079], [6.567, -11.816, 16.308], [5.04, -9.63, 16.096], [5.008, -13.959, 16.143], [3.269, -11.79, 15.899], [9.246, -11.828, 15.78], [7.568, -16.899, 15.063], [7.547, -14.003, 15.082], [6.416, -13.522, 18.321], [5.359, -10.891, 18.391], [4.468, -8.265, 18.309], [3.51, -12.948, 18.278], [9.106, -13.945, 18.096], [8.223, -11.327, 18.29], [7.253, -16.062, 17.777], [6.011, -15.066, 20.486], [5.084, -12.475, 20.486], [4.157, -9.884, 20.486], [3.229, -7.293, 20.486], [8.793, -15.584, 20.486], [7.865, -12.993, 20.486], [6.938, -10.402, 20.486], [6.629, -11.956, 22.732], [5.702, -9.365, 22.732], [4.775, -14.029, 22.732], [3.848, -11.438, 22.732], [9.411, -12.475, 22.732], [8.484, -17.138, 22.732], [7.556, -14.547, 22.732]]}, "work_of_adhesion_is_capped": "The calculated work to part is larger than the metal's own work of cohesion, so the work of adhesion is the latter. The work to part is the interface's, and a margin of under about 0.1 J/m² doesn't settle which would break first.", "notes_on_the_results": {"warnings": ["The first layer's atoms have moved sideways against one another by 0.5 Å in rms, so that layer has turned or rearranged under the rest of the film, and the results are for that structure. In PET-MAD this placing takes 3.72 J/m² to part, against a median of 3.68 for all 16.", "The ceramic's top, from which the height is taken, is at its highest Si, and 0.22 Å above the bare face's. Of the atoms in its outer 1 Å, 2 of 4 Si have risen by 0.20 to 0.22 Å, 1 of 2 Ti has risen by 0.16 Å and 2 of 4 Si have sunk by 0.23 to 0.24 Å. The rest have kept their heights within 0.1 Å.", "By PET-MAD's energies of known phases, these two would react, by 0.44 eV an atom. This is their contact before any new phase has grown."]}, "run_times": ["search of a film's placings with PET-MAD (60 atoms): 65 s on 16 vCPUs (Intel Xeon).", "r²SCAN+rVV10 relaxation of a slab, 5 runs (28 to 60 atoms): 27 to 815 s each on 16 vCPUs (AMD EPYC, Intel Xeon)."]}